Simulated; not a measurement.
{"formula": "LaSc5Ir4", "space_group": "P4/mmm", "property": "electric field gradients and quadrupole couplings", "method": {"name": "r²SCAN", "program": "our DFT code", "known_error": "In our tests on 74 crystals, 83 quadrupole couplings of various elements lay typically 10% from the measured ones, and within 25% four times in five, though small ones can be far off."}, "notes": ["The gradients are for atoms at rest. Vzz is the tensor's principal value of largest size. A coupling is the size of eQVzz/h, for the isotope's tabulated quadrupole moment Q (Stone, IAEA, INDC(NDS)-0833, 2021). A site's number counts its element's sites in the structure's order. The gradients are calculated with harder PAW data than usual, which can change the gradients at elements other than Ir by about a tenth.", "Spin–orbit coupling is left out, which can move the gradients at and beside Ir. In our tests it moved some heavy elements' by next to nothing, and Bi's in Bi₂Se₃ by over half."], "caution": "Some of these results are doubtful; see the notes after them.", "structure": {"cell": {"a": 3.205, "c": 18.775}, "sites": [["La", "1a", 0, 0, 0], ["Sc", "1d", 0.5, 0.5, 0.5], ["Sc", "2h", 0.5, 0.5, 0.1553], ["Sc", "2h", 0.5, 0.5, 0.3272], ["Ir", "2g", 0, 0, 0.2377], ["Ir", "2g", 0, 0, 0.4132]], "relaxed_in": "r²SCAN", "starting_structure": "a calculated one from the Alexandria database"}, "values": {"sites": {"La": {"Vzz_1e21_V_per_m2": -18.0, "asymmetry": 0.0, "isotope": "139La", "quadrupole_coupling_size_MHz": 89.4, "highest_NQR_line_MHz": 19.2}, "Sc1": {"Vzz_1e21_V_per_m2": -0.35, "asymmetry": 0.0, "isotope": "45Sc", "quadrupole_coupling_size_MHz": 1.88, "highest_NQR_line_MHz": 0.404}, "Sc2": {"Vzz_1e21_V_per_m2": -0.48, "asymmetry": 0.0, "isotope": "45Sc", "quadrupole_coupling_size_MHz": 2.58, "highest_NQR_line_MHz": 0.553}, "Sc3": {"Vzz_1e21_V_per_m2": -0.29, "asymmetry": 0.0, "isotope": "45Sc", "quadrupole_coupling_size_MHz": 1.54, "highest_NQR_line_MHz": 0.329}}}, "ground_state": {"method": "r²SCAN", "program": "our DFT code", "energy_above_hull_meV_per_atom": 41, "magnetic_order": "none"}, "notes_on_the_results": {"notes": ["At Ir1, a coarser mesh of k-points changes the gradient by 8%.", "At Ir2, a coarser mesh of k-points changes the gradient by 17%.", "By Löwdin's projections, Ir1's d orbitals hold 8.11 electrons, and dxy + dx²−y² − (dxz + dyz)/2 − dz² is −0.04, with z along the axis of Vzz; Ir2's d orbitals hold 8.12 electrons, and dxy + dx²−y² − (dxz + dyz)/2 − dz² is −0.03, with z along the axis of Vzz. These counts move charge from anions to cations, so they compare only between sites with like neighbours, and to about 0.03 electron. A positive imbalance makes Vzz more positive, but uneven p orbitals, which aren't counted, often outweigh it.", "The gradient at Ir1 and Ir2 is less sure than the known error says. In our repeats of gradients over 0.3 × 10²¹ V/m² that passed our other checks, our DFT code's and VASP's sizes differed by over a quarter at 17 of 48 sites of Ni and 12 of 44 of Ir, against 4% of all others.", "At La, Sc1, Sc2 and Sc3, a coarser mesh of k-points may change the gradient by up to a quarter, or by 0.04 × 10²¹ V/m² where it is small."]}, "run_times": {"this_property": ["Our DFT code, r²SCAN single point with electric field gradients (10 atoms, 1,944 k-points, 800 eV cutoff): 83 s on 16 vCPUs (AMD EPYC).", "Our DFT code, r²SCAN single point with electric field gradients (10 atoms, 968 k-points, 800 eV cutoff): 2.9 min on 4 vCPUs (AMD EPYC).", "Our DFT code, r²SCAN single point (10 atoms, 484 k-points): 25 s on 4 vCPUs (AMD EPYC).", "Together these used 35 vCPU-minutes."]}}